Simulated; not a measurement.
{"formula": "La5YSe6", "space_group": "C2/m", "property": "band gap", "method": {"name": "HSE06, without phonons or spin–orbit coupling", "program": "dft", "known_error": "In our tests HSE06 closed several narrow gaps, of up to 0.3 eV, and an optical one of 0.75 eV. A zero can also be false where the real crystal has a lower symmetry."}, "notes": ["The calculation keeps the crystal's symmetry, so it could miss a gap that needs orbitals or charges to order, or atoms to pair."], "values": {"band_gap_eV": 0.0}, "structure": {"cell": {"a": 7.381, "b": 12.789, "c": 7.373, "beta": 109.56}, "sites": [["La", "2a", 0, 0, 0], ["La", "4g", 0, 0.3287, 0], ["La", "4h", 0, 0.1661, 0.5], ["Y", "2d", 0, 0.5, 0.5], ["Se", "4i", 0.2606, 0, 0.7463], ["Se", "8j", 0.2411, 0.3389, 0.7413]], "relaxed_in": "r²SCAN+rVV10", "starting_structure": "a calculated one from the Alexandria database"}, "ground_state": {"method": "r²SCAN+rVV10", "program": "dft", "energy_above_hull_meV_per_atom": 6, "band_gap_eV": 0.0, "magnetic_order": "none"}, "run_times": {"this_property": ["HSE06 single point with band energies (12 atoms, 60 k-points, bands at 14 k-points): 54 s on 16 vCPUs (AMD EPYC)."]}}